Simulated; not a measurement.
{"formula": "Ba2Au6GeSi", "space_group": "C2/m", "property": "orbital make-up of the electronic states", "method": {"name": "r²SCAN, with Löwdin's projections of the states", "program": "our DFT code", "known_error": "In our tests on 61 crystals, our DFT code and VASP agreed within 0.05 eV on a centre and 1 point on a share nine times in ten, but another choice of orbitals often changes a share by 10 to 60% of itself, and typically moves a centre by 0.1 eV, or by 0.3 for an early metal's d and 0.7 for a metal's p."}, "notes": ["Our DFT code projects the states on free atoms' orbitals, made orthogonal by Löwdin's method, and our own script averages over energy, so counts and shares are approximate.", "A shell's centre is the mean energy of the middle 80% of its filled states, over all its element's atoms, and its marks are the means around their 10% and 90% points. Its count includes its share of the bonds, so a formally empty shell has one too.", "Energies are from the Fermi level, and states are counted down to −12 eV, or −17 for Ba 5p, Ge 4s, Ge 4p and Si 3p. A shell may have gaps between its marks, so its centre is a mean and needn't be a level. Weight in a distant band can pull a mark far out, and the centre too.", "Densities of states are of both spins, and are converged to about 5%, except beside narrow peaks and in dips. Those at the Fermi level are averaged over about 0.1 eV, so beside a steep edge they take in its tail.", "The rest of the states lies in shells that aren't named, such as most elements' outer s, or in no orbital, as between the atoms. Most metals' empty p shells aren't projected on, so their neighbours' counts and shares take in part of that weight.", "The empty d shell of Ba is projected on for the shares, and not for the counts.", "The d shell of Ba is wide enough to take in part of the neighbours' states, so its weight at the Fermi level can be too high.", "These states are calculated without spin–orbit coupling, which would split Au 5d and Ba 5p."], "structure": {"cell": {"a": 11.724, "b": 6.786, "c": 7.169, "beta": 122.86}, "sites": [["Ba", "4i", 0.2837, 0, 0.8487], ["Au", "4i", 0.2537, 0, 0.3238], ["Au", "8j", 0.0346, 0.2172, 0.3251], ["Ge", "2a", 0, 0, 0], ["Si", "2d", 0, 0.5, 0.5]], "relaxed_in": "r²SCAN", "starting_structure": "a calculated one from the Alexandria database"}, "values": {"filled_shells": {"Ba 5p": {"electrons_per_atom": 6.0, "centre_eV": -14.24, "lower_mark_eV": -14.4, "upper_mark_eV": -14.1}, "Au 5d": {"electrons_per_atom": 9.7, "centre_eV": -4.9, "lower_mark_eV": -6.3, "upper_mark_eV": -3.7}, "Ge 4s": {"electrons_per_atom": 1.6, "centre_eV": -9.21, "lower_mark_eV": -11.0, "upper_mark_eV": -2.3}, "Ge 4p": {"electrons_per_atom": 3.4, "centre_eV": -3.71, "lower_mark_eV": -7.2, "upper_mark_eV": -0.8}, "Si 3p": {"electrons_per_atom": 3.3, "centre_eV": -4.42, "lower_mark_eV": -7.4, "upper_mark_eV": -0.9}}, "states_at_the_fermi_level_per_eV_per_atom": 0.35, "mean_states_per_eV_per_atom_in_ranges_from_the_fermi_level": {"−1.5 to 0 eV": 0.31, "−0.3 to 0 eV": 0.32, "0 to 0.3 eV": 0.35, "0 to 1.5 eV": 0.46}, "shares_at_the_fermi_level_percent": {"Ba 5d": 28, "Au 5d": 12, "Ge 4p": 10, "Si 3p": 9, "Ge 4s": 3, "the rest": 38}, "states_at_the_fermi_level_per_eV_per_atom_of_its_element": {"Ba 5d": 0.49, "Au 5d": 0.07, "Ge 4s": 0.1, "Ge 4p": 0.34, "Si 3p": 0.32}}, "ground_state": {"method": "r²SCAN", "program": "our DFT code", "energy_above_hull_meV_per_atom": 64, "magnetic_order": "none"}, "notes_on_the_results": {"notes": ["Within 1.5 eV of the Fermi level the density of states, per eV and atom and averaged over about 0.1 eV, is highest (0.60) at +1.05 eV. Within 1.5 eV of the Fermi level it is lowest (0.29) at −0.95 eV.", "The remaining notes are on the crystal's structure and ground state.", "The crystal's structure is within 0.1 Å of space group R-3m."]}, "run_times": {"this_property": ["Our DFT code, r²SCAN single point with density of states, 2 runs (10 atoms, 294 k-points, 1,584-point k-mesh for the density of states): 53 s to 1.8 min each on 16 vCPUs.", "Of these, the runs added for the analysis of the shells (methods run: r²SCAN) used 14 vCPU-minutes.", "Of these, the runs added for the analysis of the Fermi level (methods run: r²SCAN) used 28 vCPU-minutes.", "A calculation may also rest on runs that weren't added for it."]}}